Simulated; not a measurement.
{"formula": "SrPd7Sb2P2", "space_group": "C2/m", "property": "optical response and colour of a metal", "method": {"name": "r²SCAN", "program": "dft", "known_error": "In our tests on 21 metals, its reflectance near 633 nm missed the measured one by 4 percentage points in the median, but by 19 to 28 in copper, TiN and AuAl₂, and in an earlier test by 38 in VN."}, "notes": ["The spectrum is that of independent particles, without local fields or spin–orbit coupling. The free electrons' damping isn't calculated, but taken as 0.1 eV. The transitions between bands are smeared by 0.1 eV, and their lifetimes, which would smooth peaks and dips, are left out.", "A reflectance is a flat surface's at normal incidence, and the colour is that of its mirror reflection in daylight. They and ε are means over polarisations. The film is free-standing and has that mean ε, and the sunlight is AM1.5G. The sphere is far smaller than the wavelength, and a value for a range is a mean over photon energy.", "The lowest plasmon is taken as the first energy at which ε₁ rises through zero with an ε₂ under 2, or under 5 if that zero is sharp. The strongest peak of energy loss can lie far higher. Over 8 eV ε₁ often grazes zero, so the plasmon can be many eV wide, and another zero could have counted. Its energy hasn't been tested against measurement."], "values": {"unscreened_plasma_energy_of_free_electrons_eV": 4.32, "least_unscreened_plasma_energy_over_polarisations_eV": 3.26, "polarisation_of_plasmon_and_onset": "in the direction in which the crystal conducts best", "lowest_plasmon_eV": 13.3, "interband_onset_eV": null, "reflectance_percent": {"450 nm": 43, "550 nm": 50, "633 nm": 56, "650 nm": 57}, "permittivity_at_633_nm": {"ε1": -5.2, "ε2": 14}, "interband_ε2": {"0.5 eV": 55, "0.75 eV": 46, "1 eV": 28, "1.25 eV": 20, "1.5 eV": 18, "2 eV": 13, "3 eV": 8.9, "5 eV": 6.2}, "plasmonic_quality_−ε1/ε2_at_633_nm": 0.37, "colour_CIELAB": {"L*": 76, "a*": 2, "b*": 8, "C*": 8}, "sunlight_absorbed_by_an_opaque_piece_percent": 41, "daylight_through_a_10_nm_film_percent": 36, "width_of_hyperbolic_range_eV": 0.0, "absorption_of_a_small_sphere_in_water_um2_per_um3": {"400 to 700 nm": 23, "700 to 1350 nm": 6.7}, "mean_interband_ε2_from_800_to_2500_nm": 32}, "structure": {"cell": {"a": 5.982, "b": 5.924, "c": 12.833, "beta": 93.77}, "sites": [["Sr", "2a", 0, 0, 0], ["Pd", "2b", 0, 0.5, 0], ["Pd", "4i", 0.3686, 0, 0.5906], ["Pd", "8j", 0.1304, 0.244, 0.742], ["Sb", "4i", 0.156, 0, 0.4009], ["P", "4i", 0.4007, 0, 0.826]], "relaxed_in": "r²SCAN", "starting_structure": "a calculated one from the Alexandria database"}, "ground_state": {"method": "r²SCAN", "program": "dft", "energy_above_hull_meV_per_atom": 105, "magnetic_order": "none"}, "notes_on_the_results": {"notes": ["The free electrons' plasma energy is 4.32 eV (4.8 nearly perpendicular to the bc plane, 4.8 along b and 3.3 at 8° from c). The plasmon is given for light polarised in the direction in which the crystal conducts best. That polarisation's ε₁ first rises through zero at 2.54 eV, but with an ε₂ of 9.4 that is too damped to count as a plasmon. The lowest zero that is sharp, or has little loss, is the plasmon at 13.30 eV.", "For light polarised in the direction in which the crystal conducts best, the ε₂ of the transitions between bands is already over 1 at 0.3 eV, the lowest energy that is looked at, so no onset is given. A clear window, in which it stays under 1 just above the plasmon, is looked for only where the plasmon lies under 5 eV.", "At 633 nm, by axis, ε is −8.0 + 17i at 13° from c, −5.2 + 13i at 17° from a and −2.4 + 12i along b. Depending on the polarisation, the reflectance runs from 50 to 62%, a contrast of 12 points.", "The absorption of a small sphere of it in water has no strong, clear peak between 0.5 and 5 eV, but rises to 66 μm² per μm³ by 5 eV. The sphere's plasmon needs ε₁ near −3.5 and a small ε₂.", "From 5.71 eV to 8 eV, the highest that is looked at, ε₁ is negative for one polarisation and positive for another, and that is the widest of several such stretches. But to count as hyperbolic it has to be larger in size than ε₂ in both, and no such range is 0.05 eV wide. Within that stretch it comes nearest at 6.27 eV, where ε is −0.62 + 4.6i at 19° from c and 0.60 + 4.6i along b."]}, "run_times": {"this_property": ["r²SCAN single point with independent-particle optics (12 atoms, 300 k-points, 198 bands, k·p interpolation between the k-points): 2.9 min on 16 vCPUs (Intel Xeon)."]}}